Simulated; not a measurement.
{"formula": "Rb2KInF6", "space_group": "Fm-3m", "property": "infrared spectrum", "method": {"name": "r²SCAN, from the harmonic vibrations at Γ and the Born charges", "program": "dft", "known_error": "In our tests of r²SCAN on 200 measured infrared and Raman lines of 41 crystals, half of the frequencies were within 1.6% and nine in ten within 7%, soft ones worst, but no intensity was compared with a measurement."}, "notes": ["By symmetry, the optical modes are A1g + Eg + 2T2g, seen in Raman spectra alone; 4T1u, seen in infrared spectra alone; and T1g + T2u, seen in neither.", "Only a few kinds of bond are examined in naming a mode's motion, so it may also stretch others.", "The lines are at their harmonic, transverse frequencies, and a negative one is imaginary. Stability away from Γ wasn't calculated. Intensities are areas, averaged over directions and for a mole of the formula as it's written. A relative one has the largest as 100, and is null where symmetry forbids the line. Only the main shares of the kinetic energy are given.", "The remaining notes are on the crystal's structure and ground state.", "A real form can lie above another if it is made at high pressure or temperature. DFT can also misrank two forms, as r²SCAN puts rutile above anatase, and hcp Co above bcc.", "The gap of a halide in r²SCAN is typically 25 to 35% too narrow, by our tests."], "caution": "Some of these results are doubtful; see the notes after them.", "values": {"infrared_active_lines": 4, "strongest_line_cm-1": null, "as_calculated_for_the_unstable_structure": {"strongest_line_cm-1": 475, "its_intensity_km_per_mol": 814, "total_intensity_km_per_mol": 1570, "highest_polar_longitudinal_frequency_cm-1": 517, "lines": [{"frequency_cm-1": -79, "symmetry": "T1g", "relative_intensity": null, "raman_active": false, "kinetic_energy": "F 100%", "motion": "turns InF₆ groups"}, {"frequency_cm-1": 38, "symmetry": "T1u", "relative_intensity": 37, "raman_active": false, "kinetic_energy": "Rb 59%, F 28%"}, {"frequency_cm-1": 42, "symmetry": "T2g", "relative_intensity": null, "raman_active": true, "kinetic_energy": "Rb 97%"}, {"frequency_cm-1": 91, "symmetry": "T2u", "relative_intensity": null, "raman_active": false, "kinetic_energy": "F 100%", "motion": "bends InF₆ groups"}, {"frequency_cm-1": 161, "symmetry": "T1u", "relative_intensity": 52, "raman_active": false, "kinetic_energy": "F 49%, K 40%", "motion": "bends InF₆ groups"}, {"frequency_cm-1": 192, "symmetry": "T2g", "relative_intensity": null, "raman_active": true, "kinetic_energy": "F 97%", "motion": "bends InF₆ groups"}, {"frequency_cm-1": 217, "symmetry": "T1u", "relative_intensity": 3, "raman_active": false, "kinetic_energy": "K 48%, In 39%"}, {"frequency_cm-1": 407, "symmetry": "Eg", "relative_intensity": null, "raman_active": true, "kinetic_energy": "F 100%", "motion": "stretches In–F antisymmetrically"}, {"frequency_cm-1": 475, "symmetry": "T1u", "relative_intensity": 100, "raman_active": false, "kinetic_energy": "F 83%, In 15%", "motion": "stretches In–F antisymmetrically"}, {"frequency_cm-1": 524, "symmetry": "A1g", "relative_intensity": null, "raman_active": true, "kinetic_energy": "F 100%", "motion": "stretches In–F symmetrically"}]}}, "structure": {"cell": {"a": 9.121}, "sites": [["Rb", "8c", 0.25, 0.25, 0.25], ["K", "4a", 0, 0, 0], ["In", "4b", 0.5, 0.5, 0.5], ["F", "24e", 0.2729, 0, 0]], "relaxed_in": "r²SCAN", "starting_structure": "a measured one from the Crystallography Open Database"}, "measured": ["The measured highest Raman-active phonon that isn't an LO mode is 507 cm⁻¹, by Raman scattering (quoted by Vtyurin et al., OAJ Materials and Devices, 2021).", "A measured frequency includes anharmonicity, which a harmonic one leaves out, and a mode that the measurement doesn't see can lie higher."], "ground_state": {"method": "r²SCAN", "program": "dft", "energy_above_hull_meV_per_atom": 15, "magnetic_order": "none"}, "notes_on_the_results": {"notes": ["No line or strength counts as a value, since the structure is unstable.", "The Born charges, as means over directions and each element's atoms, are 1.21 for Rb, 1.21 for K, 2.88 for In and −1.08 for F. A line's dipole needn't follow from the mean Born charges, since their principal values run from −1.46 to −0.90 for F. A flat surface's strongest phonon polariton, at which the permittivity is −1, lies at 502 cm⁻¹.", "An imaginary frequency means that in r²SCAN the crystal would distort along that vibration. Moving the atoms along the vibration at 79i cm⁻¹ would lower the space group to I4/m, R-3 or C2/m, or further, depending on how its components are combined.", "The polar mode at 38 cm⁻¹ is so soft that a small error in the forces would move it far.", "The remaining notes are on the crystal's structure and ground state.", "The crystal lies 15 meV per atom above another structure of this formula, a measured one (COD 1529484) in space group P2_1/c."]}, "run_times": {"this_property": ["r²SCAN DFPT Γ-point phonons, permittivity and Born charges with their ground state (10 atoms, 4×4×4 k-mesh, further k-points of its own for the field's response): 51 s on 4 vCPUs (Intel Xeon 6975P-C)."]}}